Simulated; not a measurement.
{"formula": "Sr2AgZn", "space_group": "Fm-3m", "property": "Bader charges", "method": {"name": "r²SCAN, with Bader's analysis of the density", "program": "our DFT code", "known_error": "In our tests on over 100 crystals, our DFT code's and VASP's mean charges of an element differed by 0.01 e in the median, and by about 0.3 e at most, in perchlorates, where our DFT code's match a calculation with all the electrons."}, "notes": ["A Bader charge is not an oxidation state: in a salt it's usually smaller, and in an alloy it also counts how the atoms share the space.", "Our own script averages the atoms' charges, and gives any maximum of the density on a bond between two like atoms of a non-metal or metalloid to those atoms.", "Electrons between the atoms, as in an electride, count as an atom's unless the density has a maximum there."], "caution": "The crystal's structure or ground state is in some doubt; see the notes after the results.", "values": {"mean_charges_e": {"Sr": 1.26, "Ag": -1.36, "Zn": -1.15}, "mean_basin_volumes_Å3": {"Sr": 21.8, "Ag": 38.6, "Zn": 35.8}}, "structure": {"cell": {"a": 7.786}, "sites": [["Sr", "8c", 0.25, 0.25, 0.25], ["Ag", "4a", 0, 0, 0], ["Zn", "4b", 0.5, 0.5, 0.5]], "relaxed_in": "r²SCAN", "starting_structure": "a calculated one from the Alexandria database"}, "ground_state": {"method": "r²SCAN", "program": "our DFT code", "energy_above_hull_meV_per_atom": 65, "magnetic_order": "none"}, "notes_on_the_results": {"notes": ["The remaining notes are on the crystal's structure and ground state.", "Another structure of this formula, one from OQMD in space group Amm2, lies 61 meV per atom below the crystal."]}, "run_times": {"this_property": ["Our DFT code, r²SCAN single point with Bader charges (4 atoms, 12×12×12 k-mesh): 5 s on 4 vCPUs (AMD EPYC)."]}}